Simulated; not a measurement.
{"formula": "SrHfTeO6", "space_group": "P-31c", "property": "Seebeck coefficient against doping and temperature", "of": {"carriers": "holes"}, "method": {"name": "Boltzmann equation at a constant relaxation time, on HSE06's bands with spin–orbit coupling, as our own script fitted them to its levels and r²SCAN's", "program": "The DFT code and BoltzTraP2 26.3.1", "known_error": "In our only tests with gaps over 1 eV in r²SCAN, on three oxides and TiCoSb, whose gaps reach 2.2 eV, it fell short of all 14 measured coefficients, typically by a third. Our checks add no k-points between the lines that a note describes, so a value can occasionally be off by several times what they show, above all where many bands cross near an edge, as in a supercell."}, "notes": ["Each mass is that of one parabolic band with as many holes and the same conductivity or Seebeck coefficient.", "The values without an axis are for grains of all orientations side by side.", "While one sign of carrier conducts, the coefficient depends on how the relaxation time changes with energy, and not on its length. The second set of values has scattering in proportion to the density of states, which in doped crystals missed measurements by more, nearly always falling short, and sometimes had the wrong sign.", "Doping only moves the Fermi level in the static crystal's bands, which is crude at 10²¹ per cm³. Phonon drag and polarons are left out, and whether the crystal can be so doped or so heated isn't calculated.", "The remaining notes are on the crystal's structure and ground state.", "The gap in r²SCAN is typically 20 to 30% too narrow, by our tests."], "caution": "Some of these results are doubtful; see the notes after them.", "structure": {"cell": {"a": 5.388, "c": 10.554}, "sites": [["Sr", "2b", 0, 0, 0], ["Hf", "2c", "1/3", "2/3", 0.25], ["Te", "2d", "2/3", "1/3", 0.25], ["O", "12i", 0.0217, 0.3886, 0.6468]], "relaxed_in": "r²SCAN", "starting_structure": "a calculated one from the Alexandria database"}, "values": {"net_doping_per_cm3": [1e+18, 1e+19, 1e+20, 1e+21], "seebeck_coefficient_microvolt_per_K": {"300 K": [719, 521, 324, 140], "600 K": [797, 598, 400, 205], "900 K": [838, 640, 442, 245]}, "seebeck_coefficient_with_scattering_by_density_of_states_microvolt_per_K": {"300 K": [659, 461, 264, 79], "600 K": [752, 554, 356, 164], "900 K": [808, 609, 411, 217]}, "seebeck_coefficient_by_axis_microvolt_per_K": {"a": {"300 K": [721, 523, 326, 141], "600 K": [795, 597, 399, 203], "900 K": [837, 638, 440, 243]}, "c": {"300 K": [712, 514, 317, null], "600 K": [null, null, null, null], "900 K": [null, null, null, null]}}, "conductivity_over_relaxation_time_1e18_per_ohm_m_s": {"300 K": [0.0063, 0.062, 0.61, 4.9], "600 K": [0.0034, 0.034, 0.34, 3.0], "900 K": [0.0024, 0.024, 0.24, 2.2]}, "conductivity_over_relaxation_time_by_axis_1e18_per_ohm_m_s": {"a": {"300 K": [0.0072, 0.072, 0.7, 5.8], "600 K": [0.0039, 0.039, 0.39, 3.5], "900 K": [0.0027, 0.027, 0.27, 2.5]}, "c": {"300 K": [0.0044, 0.044, 0.42, null], "600 K": [null, null, null, null], "900 K": [null, null, null, null]}}, "fermi_level_below_the_valence_band_top_eV": {"300 K": [-0.16, -0.1, -0.04, 0.03], "600 K": [-0.39, -0.27, -0.15, -0.02], "900 K": [-0.63, -0.45, -0.27, -0.09]}, "conductivity_mass_in_electron_masses": {"300 K": [4.5, 4.5, 4.6, 5.7], "600 K": [8.2, 8.2, 8.3, 9.3], "900 K": [12, 12, 12, 13]}, "seebeck_mass_in_electron_masses": {"300 K": [5.7, 5.7, 5.7, 5.6], "600 K": [5.2, 5.2, 5.2, 5.0], "900 K": [4.8, 4.8, 4.8, 4.7]}, "highest_power_factor_over_relaxation_time_1e10_W_per_m_K2_s": {"300 K": 10, "600 K": 13, "900 K": 13}, "doping_at_that_power_factor_per_cm3": {"300 K": 6e+20, "600 K": 1e+21, "900 K": 1e+21}, "seebeck_coefficient_at_that_power_factor_microvolt_per_K": {"300 K": 177, "600 K": 205, "900 K": 245}, "gap_of_these_bands_eV": 4.84}, "ground_state": {"method": "r²SCAN", "program": "dft", "energy_above_hull_meV_per_atom": 12, "magnetic_order": "none"}, "notes_on_the_results": {"notes": ["The bands are r²SCAN's, corrected by a fit to HSE06's own levels at 36 k-points. Near the edges the fit misses a point that is left out of it by about 3 meV, on average.", "The bands have a gap of 4.84 eV.", "Within 0.3 eV of their top, the valence bands have maxima at M (3 valleys), at L (3 valleys, 0.09 eV lower), at Γ (one valley, 0.11 eV lower), at Γ (one valley, 0.14 eV lower) and further off at other points. Valleys with a barrier of under 15 meV between them count as one. Where two bands cross, the interpolation can make the crossing look like a valley.", "The sums count the calculated bands' states within 1.2 eV of the band edges, with BoltzTraP2's limit on the Fermi function's argument (fd._FD_XMAX) set to 60. For the second set, our script finds the mean squared velocity at each energy in bins of 0.005 meV, on up to eight randomly shifted k-meshes.", "BoltzTraP2 interpolated the bands from 109 k-points that symmetry leaves distinct, and misses further points near the edges by about 3 meV. The crystal's lattice planes lie up to 10.6 Å apart, so each k-point near a band edge was put on a line of 16 across the zone, at right angles to those planes. As a check, the sums were repeated with lines of half as many, and with a Fourier series that is smoother from one line to the next, each time with other random shifts. That changes the given tables of Seebeck coefficients and conductivities by 3% or less, with a coefficient's size taken as at least 86 μV/K and at most 500. Any that it changes by over 5%, or doesn't give, is null, as is an axis's coefficient wherever its conductivity is. So is any mass or power factor that rests on one, or itself changes by over 10%, or whose best doping isn't settled.", "The highest power factor is sought among the dopings of 10¹⁷ to 10²¹ per cm³ that give the coefficient the carriers' own sign, and leave the Fermi level within 0.5 eV of the gap. At 600 and 900 K it is still rising at one of those limits."]}, "run_times": {"this_property": ["r²SCAN+SOC single point with band energies, 3 runs (18 atoms, 48 k-points): from 10 s (bands at 28 k-points) to 16 s (bands at 6 k-points) on 16 vCPUs, summing to 40 s.", "Gaussian-process model of a hybrid's correction to the bands, 3 runs: 1 to 2 s each on 4 vCPUs (AMD EPYC), summing to 5 s.", "HSE06+SOC single point with band energies, 3 runs (18 atoms, 18 k-points, light settings): from 2.7 min to 4.2 min (both of those: bands at 9 k-points) on 32 vCPUs (Intel Xeon), summing to 9.6 min.", "r²SCAN+SOC single point with band energies (18 atoms, 48 k-points, bands at 80 k-points): 41 s on 16 vCPUs (Intel Xeon).", "BoltzTraP2, band interpolation and Boltzmann transport, 3 runs (18 atoms, 18 bands): from 27 s (57 irreducible k-points) to 35 s (109 irreducible k-points) on 4 vCPUs (AMD EPYC), summing to 89 s.", "BoltzTraP2, band interpolation and search for valleys (18 atoms, 18 bands, 35 irreducible k-points): 3 s on 4 vCPUs (AMD EPYC).", "Together these used 5.6 vCPU-hours."]}}